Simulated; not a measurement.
{"formula": "Cs2ZrSb2", "space_group": "Ibam", "property": "relaxed structure and formation energy", "method": {"name": "r²SCAN+rVV10", "program": "dft"}, "notes": ["A learned potential took the relaxation's first steps, and DFT finished it. No distortion of lower symmetry was looked for, except any that an order of spins or orbitals brings, so the crystal may be unstable against one.", "The values with spin–orbit coupling rest on a further run, with no atom moved. All the others leave it out.", "The hull is built from a list of measured and predicted phases of these elements, in the same method. Most of those were relaxed by a learned potential and then loosely by DFT, which in a few left the potential's cell as it was.", "In our tests the cohesive energies of 22 transition metals missed by 0.4 eV per atom on average, and a compound carries its elements' errors in proportion.", "Our list of phases has no other structure of this formula, so none was compared.", "Without spin–orbit coupling, a narrow gap in r²SCAN+rVV10 of a compound of Sb, Te, Hg or Tl can be too wide as well as too narrow."], "caution": "Some of these results are doubtful; see the notes after them.", "values": {"formation_energy_eV_per_atom": -0.677, "energy_above_hull_meV_per_atom": 28, "cohesive_energy_eV_per_atom": 3.3, "band_gap_eV": 0.56, "gap_is_direct": false, "least_direct_gap_eV": 0.63, "density_g_per_cm3": 4.27, "volume_Å3_per_atom": 46.66, "magnetic_order": "none", "formation_energy_with_spin_orbit_eV_per_atom": -0.679, "band_gap_with_spin_orbit_eV": 0.55, "least_direct_gap_with_spin_orbit_eV": 0.61, "dimensions_of_bonding": 3, "is_polar": false, "nearest_neighbours_Å": {"Zr–Sb": 2.82, "Cs–Sb": 3.86}, "neighbours": {"Cs": "6 Sb at 3.86 to 4.45 Å, 2 Zr at 4.14 Å and 2 Cs at 4.42 Å", "Zr": "4 Sb at 2.82 Å, 2 Zr at 3.67 Å and 4 Cs at 4.14 Å", "Sb": "2 Zr at 2.82 Å (81° apart), 6 Cs at 3.86 to 4.45 Å and 1 Sb at 4.29 Å"}, "lowest_mixture_of_other_formulas": [{"formula": "Cs2Sb", "space_group": "Pnma", "share_of_atoms": 0.6, "formation_energy_eV_per_atom": -0.616, "structure_is_from": "the Materials Project"}, {"formula": "ZrSb", "space_group": "P2_13", "share_of_atoms": 0.4, "formation_energy_eV_per_atom": -0.836, "structure_is_from": "the Materials Project"}], "energy_above_that_mixture_meV_per_atom": 28}, "structure": {"cell": {"a": 8.227, "b": 15.456, "c": 7.338}, "sites": [["Cs", "8j", 0.1497, 0.3485, 0], ["Zr", "4a", 0, 0, 0.25], ["Sb", "8j", 0.182, 0.0992, 0]], "relaxed_in": "r²SCAN+rVV10", "before_relaxation": {"source": "a guess, made by putting other elements into another crystal's structure, and relaxing or resizing it with learned potentials", "space_group": "Ibam", "cell": {"a": 8.289, "b": 15.57, "c": 7.305}, "sites": [["Cs", "8j", 0.1586, 0.3499, 0], ["Zr", "4a", 0, 0, 0.25], ["Sb", "8j", 0.1823, 0.0985, 0]]}}, "notes_on_the_results": {"notes": ["With a gap as narrow as this crystal's, r²SCAN+rVV10 can put the wrong valley lowest, as it does in Ge.", "The formation energy is relative to bcc Cs, ω-Zr (lower in r²SCAN+rVV10 than its usual form) and rhombohedral Sb.", "The relaxed crystal is itself among the listed phases, one built by analogy with a form of Cs₂ZrBi₂.", "No moments survive from a start with parallel spins.", "The band gap is indirect, from the zone-boundary point k = (0, 1, 0) to a point near k = (0.55, 0, 0). The least direct gap lies at the zone-boundary point k = (0, 1, 0). Here k is in the reciprocal axes of the conventional cell."], "on_the_method": {"known_error": "On compounds with a large volume per atom in our tests, it missed measured formation enthalpies by 0.06 eV per atom and volumes by 1.7% on average. Its competing phases and elements may have used any of our builds. Put on one zero, their energies agreed within 0.13 meV per atom in nine of ten, but about one magnetic run in fifty ended in another state."}}, "run_times": {"relaxation_and_ground_state": ["The learned potential PET-MAD, first guess at the structure, which DFT may not use (10 atoms): 11 s on 4 vCPUs (Intel Xeon).", "r²SCAN+rVV10 single point, 3 runs (10 atoms): from 14 s (32 k-points) to 26 s (128 k-points) on 4 vCPUs (Intel Xeon), summing to 62 s.", "r²SCAN+rVV10 relaxation, 2 runs (10 atoms): 17 s (48 k-points, 6 steps) and 17 s (75 k-points, 2 steps) on 16 vCPUs (Intel Xeon).", "r²SCAN+rVV10 single point with band energies (10 atoms, 48 k-points, bands at 56 k-points): 12 s on 16 vCPUs (Intel Xeon).", "r²SCAN+rVV10 single point with band energies (10 atoms, 48 k-points, bands at 18 k-points): 25 s on 4 vCPUs (Intel Xeon).", "r²SCAN+rVV10+SOC single point with band energies (10 atoms, 32 k-points, bands at 10 k-points): 30 s on 16 vCPUs (Intel Xeon).", "Together these used 27 vCPU-minutes."]}}